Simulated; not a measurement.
{"series": "Conductors on both sides of 4 atomic planes of Ta(110)", "what_changes": "the conductor, and with it the match of the lattices", "about": "These values are gathered from the members' own records, and the series may have further members that aren't given here. A pair of members is compared in the methods that have both. The methods disagree on it if two put it in opposite orders, each by more than any stated margin, and it's otherwise too close to tell if one is within that margin. Signs are counted likewise. A percentage is null where the mean size is within the margin. Agreement between methods doesn't show that they're right.", "quantities": [{"quantity": "the specific resistance at 300 K, in fΩ m²", "methods_and_checks": [{"for": ["Cu(111)", "Al(111)", "Al-terminated CuAl2(110)", "Al3Sc(111)", "C54 TiSi2(001)", "CoAl(110)", "CoSi(001)", "Ir(111)", "IrAl(110)", "Mo(110)", "MoSi2(110)", "NiAl(110)", "NiSi(010)", "Rh(111)", "RhAl(110)", "Ru(0001)", "Si-terminated CoSi2(111)", "Si-terminated NiSi2(111)", "W(110)", "WSi2(110)"], "about": "Landauer transmission at zero bias between perfect leads, by plane-wave DFT, with every method on one structure. The value is 1/G − (1/G₁ + 1/G₂)/2, where G₁ and G₂ are the ballistic conductances of the two leads alone. This method missed its lab check. On sharp joins of 27 pairs of elemental metals, the main method differed from the resistances measured in cold, mostly sputtered multilayers by a factor of 1.8 on average, with 16 too high, and several off by over threefold. A magnet counted by a quarter of the sum of its two spins' resistances. Without the 4 pairs that mix most in those samples the mean factor was 1.6. Where two pairs' measurements differ by over 75%, it ordered them rightly 83% of the time. Through a layer of h-BN it was many orders of magnitude under the one measurement, whose transferred sheet may not have been in clean contact. We found no usable measurement for a conducting liner, a residue or a compound's join."}, {"for": ["Co(0001)"], "about": "Landauer transmission at zero bias between perfect leads, by plane-wave DFT, with every method on one structure. The value is 1/G − (1/G₁ + 1/G₂)/2, where G₁ and G₂ are the ballistic conductances of the two leads alone. In a magnet each spin's resistance is found alone, and the two are combined in parallel. This method missed its lab check. On sharp joins of 27 pairs of elemental metals, the main method differed from the resistances measured in cold, mostly sputtered multilayers by a factor of 1.8 on average, with 16 too high, and several off by over threefold. A magnet counted by a quarter of the sum of its two spins' resistances. Without the 4 pairs that mix most in those samples the mean factor was 1.6. Where two pairs' measurements differ by over 75%, it ordered them rightly 83% of the time. Through a layer of h-BN it was many orders of magnitude under the one measurement, whose transferred sheet may not have been in clean contact. We found no usable measurement for a conducting liner, a residue or a compound's join."}], "members": [{"member": "Cu(111)", "note": "14:10:14 cells of Cu:Ta:Cu, with their closest rows 9° apart and strains of up to 2.1%.", "r²SCAN": 1.41, "PBEsol": 1.27, "LAK": 1.63}, {"member": "Al(111)", "note": "6:5:6 cells of Al:Ta:Al, with their closest rows 19° apart and strains of up to 3.1%.", "r²SCAN": 1.8, "PBEsol": 1.6, "LAK": 1.94}, {"member": "Al-terminated CuAl2(110)", "note": "4:10:4 cells of CuAl2:Ta:CuAl2, with their closest rows 3° apart and strains of up to 1.8%. The given form has 12 atoms added to each lead's perfect face. That takes diffusion, so a real interface needn't reach it. In r²SCAN, PBEsol and LAK: a crystal's potential in the slab strays from its bulk's by over 0.15 eV somewhere, so the slab may be too short.", "r²SCAN": 2.48, "PBEsol": 2.3, "LAK": 2.7}, {"member": "Al3Sc(111)", "note": "4:15:4 cells of Al3Sc:Ta:Al3Sc, with their closest rows 22° apart and strains of up to 4.0%. Other forms, in r²SCAN: 2.65 (0.02 J/m² higher).", "r²SCAN": 2.48, "PBEsol": 2.41, "LAK": 2.64}, {"member": "C54 TiSi2(001)", "note": "4:10:4 cells of TiSi2:Ta:TiSi2, with their closest rows 4° apart and strains of up to 1.2%.", "r²SCAN": 2.82, "PBEsol": 2.72, "LAK": 2.75}, {"member": "Co(0001)"}, {"member": "CoAl(110)"}, {"member": "CoSi(001)", "note": "5:12:5 cells of CoSi:Ta:CoSi, with their closest rows 8° apart and strains of up to 3.2%. r²SCAN's resistance is with spin, and with moments of up to 0.8 μB at or near the film. Without spin the same structure has 47.7 fΩ m² (4% less), though that slab has about 15 Å of each crystal, k-points that span 57 Å and Fermi–Dirac occupations at 300 K. PBEsol and LDA lost those moments, which may be an artefact of r²SCAN, so the value without spin is the one to compare across methods. In r²SCAN: the sum over k-points may be over 5% off. In r²SCAN, PBEsol and LDA: a crystal has few channels. In PBEsol and LDA: some or all of the moments that the run started with faded. The largest moment between the leads is 0.8 μB in r²SCAN, 0.0 μB in PBEsol and 0.0 μB in LDA.", "r²SCAN": 49.8, "PBEsol": 40.6, "LDA": 38.6}, {"member": "Ir(111)", "note": "6:5:6 cells of Ir:Ta:Ir, with their closest rows 19° apart and strains of up to 0.9%.", "r²SCAN": 1.51, "PBEsol": 1.41, "LAK": 1.58, "PBEsol+SOC": 1.54}, {"member": "IrAl(110)", "note": "4:6:4 cells of IrAl:Ta:IrAl, with their closest rows 16° apart and strains of up to 3.1%.", "r²SCAN": 12.2, "PBEsol": 10.6, "LAK": 17.4, "PBEsol+SOC": 11.5}, {"member": "Mo(110)", "note": "4:4:4 cells of Mo:Ta:Mo, with their closest rows 0° apart and strains of up to 3.1%.", "r²SCAN": 0.76, "PBEsol": 0.738, "LAK": 0.801}, {"member": "MoSi2(110)", "note": "3:7:3 cells of MoSi2:Ta:MoSi2, with their closest rows 6° apart and strains of up to 2.1%. In r²SCAN, PBEsol and LAK: a crystal has few channels. ", "r²SCAN": 10.3, "PBEsol": 10.0, "LAK": 11.4}, {"member": "NiAl(110)", "note": "4:6:4 cells of NiAl:Ta:NiAl, with their closest rows 16° apart and strains of up to 0.0%.", "r²SCAN": 1.96, "PBEsol": 1.85, "LAK": 2.12}, {"member": "NiSi(010)", "note": "3:11:3 cells of NiSi:Ta:NiSi, with their closest rows 7° apart and strains of up to 1.1%. Other forms, in r²SCAN: 3.55 (0.03 J/m² higher).", "r²SCAN": 3.31, "PBEsol": 3.15, "LAK": 3.31}, {"member": "Rh(111)", "note": "11:9:11 cells of Rh:Ta:Rh, with their closest rows 5° apart and strains of up to 0.4%.", "r²SCAN": 1.49, "PBEsol": 1.41, "LAK": 1.57}, {"member": "RhAl(110)", "note": "4:6:4 cells of RhAl:Ta:RhAl, with their closest rows 16° apart and strains of up to 2.7%.", "r²SCAN": 7.94, "PBEsol": 6.58, "LAK": 10.4}, {"member": "Ru(0001)", "note": "11:9:11 cells of Ru:Ta:Ru, with their closest rows 5° apart and strains of up to 0.1%.", "r²SCAN": 1.32, "PBEsol": 1.31, "LAK": 1.37}, {"member": "Si-terminated CoSi2(111)", "note": "5:8:5 cells of CoSi2:Ta:CoSi2, with their closest rows 25° apart and strains of up to 1.0%.", "r²SCAN": 2.47, "PBEsol": 2.44, "LAK": 2.46}, {"member": "Si-terminated NiSi2(111)", "note": "5:8:5 cells of NiSi2:Ta:NiSi2, with their closest rows 25° apart and strains of up to 1.2%.", "r²SCAN": 3.92, "PBEsol": 3.44, "LAK": 4.22}, {"member": "W(110)", "note": "4:4:4 cells of W:Ta:W, with their closest rows 0° apart and strains of up to 2.7%.", "r²SCAN": 1.24, "PBEsol": 1.13, "LAK": 1.47, "PBEsol+SOC": 1.47}, {"member": "WSi2(110)", "note": "3:7:3 cells of WSi2:Ta:WSi2, with their closest rows 6° apart and strains of up to 1.9%. In r²SCAN, PBEsol, LAK and PBEsol+SOC: a crystal has few channels. ", "r²SCAN": 9.13, "PBEsol": 8.88, "LAK": 9.96, "PBEsol+SOC": 10.7}]}, {"quantity": "the work of adhesion (the least, where several interfaces were parted), in J/m²", "methods_and_checks": ["Plane-wave DFT, at 0 K, with the other methods as single points. Works of adhesion missed our lab check, on 12 similar pairs, nearly all with Cu. Clean cells at 0 K differed from the measurements, most of which were made hot, by 99% of their size on average (10 too high)."], "members": [{"member": "Cu(111)", "note": "14:10:14 cells of Cu:Ta:Cu, with their closest rows 9° apart and strains of up to 2.1%.", "r²SCAN": 3.49, "PBEsol": 3.61, "RPBE": 2.76}, {"member": "Al(111)", "note": "6:5:6 cells of Al:Ta:Al, with their closest rows 19° apart and strains of up to 3.1%.", "r²SCAN": 3.48, "PBEsol": 3.51, "RPBE": 2.96}, {"member": "Al-terminated CuAl2(110)", "note": "4:10:4 cells of CuAl2:Ta:CuAl2, with their closest rows 3° apart and strains of up to 1.8%. The given form has 12 atoms added to each lead's perfect face. That takes diffusion, so a real interface needn't reach it. ", "r²SCAN": 3.61, "PBEsol": 3.6, "RPBE": 2.96}, {"member": "Al3Sc(111)", "note": "4:15:4 cells of Al3Sc:Ta:Al3Sc, with their closest rows 22° apart and strains of up to 4.0%.", "r²SCAN": 3.13, "PBEsol": 3.18, "RPBE": 2.64}, {"member": "C54 TiSi2(001)", "note": "4:10:4 cells of TiSi2:Ta:TiSi2, with their closest rows 4° apart and strains of up to 1.2%.", "r²SCAN": 4.27, "PBEsol": 4.37, "RPBE": 3.67}, {"member": "Co(0001)"}, {"member": "CoAl(110)"}, {"member": "CoSi(001)", "note": "5:12:5 cells of CoSi:Ta:CoSi, with their closest rows 8° apart and strains of up to 3.2%.", "r²SCAN": 3.92, "PBEsol": 4.17, "RPBE": 3.39}, {"member": "Ir(111)", "note": "6:5:6 cells of Ir:Ta:Ir, with their closest rows 19° apart and strains of up to 0.9%.", "r²SCAN": 5.73, "PBEsol": 5.79, "RPBE": 4.88}, {"member": "IrAl(110)", "note": "4:6:4 cells of IrAl:Ta:IrAl, with their closest rows 16° apart and strains of up to 3.1%.", "r²SCAN": 4.27, "PBEsol": 4.34, "RPBE": 3.61}, {"member": "Mo(110)", "note": "4:4:4 cells of Mo:Ta:Mo, with their closest rows 0° apart and strains of up to 3.1%.", "r²SCAN": 5.99, "PBEsol": 6.12, "RPBE": 5.23}, {"member": "MoSi2(110)", "note": "3:7:3 cells of MoSi2:Ta:MoSi2, with their closest rows 6° apart and strains of up to 2.1%.", "r²SCAN": 4.42, "PBEsol": 4.57, "RPBE": 3.84}, {"member": "NiAl(110)", "note": "4:6:4 cells of NiAl:Ta:NiAl, with their closest rows 16° apart and strains of up to 0.0%.", "r²SCAN": 3.85, "PBEsol": 3.89, "RPBE": 3.24}, {"member": "NiSi(010)", "note": "3:11:3 cells of NiSi:Ta:NiSi, with their closest rows 7° apart and strains of up to 1.1%.", "r²SCAN": 4.23, "PBEsol": 4.36, "RPBE": 3.56}, {"member": "Rh(111)", "note": "11:9:11 cells of Rh:Ta:Rh, with their closest rows 5° apart and strains of up to 0.4%.", "r²SCAN": 5.61, "PBEsol": 5.74, "RPBE": 4.79}, {"member": "RhAl(110)", "note": "4:6:4 cells of RhAl:Ta:RhAl, with their closest rows 16° apart and strains of up to 2.7%.", "r²SCAN": 4.08, "PBEsol": 4.11, "RPBE": 3.42}, {"member": "Ru(0001)", "note": "11:9:11 cells of Ru:Ta:Ru, with their closest rows 5° apart and strains of up to 0.1%.", "r²SCAN": 5.37, "PBEsol": 5.5, "RPBE": 4.6}, {"member": "Si-terminated CoSi2(111)", "note": "5:8:5 cells of CoSi2:Ta:CoSi2, with their closest rows 25° apart and strains of up to 1.0%.", "r²SCAN": 3.84, "PBEsol": 3.91, "RPBE": 3.22}, {"member": "Si-terminated NiSi2(111)", "note": "5:8:5 cells of NiSi2:Ta:NiSi2, with their closest rows 25° apart and strains of up to 1.2%.", "r²SCAN": 3.33, "PBEsol": 3.43, "RPBE": 2.79}, {"member": "W(110)", "note": "4:4:4 cells of W:Ta:W, with their closest rows 0° apart and strains of up to 2.7%.", "r²SCAN": 6.47, "PBEsol": 6.54, "RPBE": 5.67}, {"member": "WSi2(110)", "note": "3:7:3 cells of WSi2:Ta:WSi2, with their closest rows 6° apart and strains of up to 1.9%.", "r²SCAN": 4.64, "PBEsol": 4.77, "RPBE": 4.04}]}]}